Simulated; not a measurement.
{"property": "capture of carriers at a defect's level", "host": "β-Ga₂O₃", "formula": "Ga2O3", "space_group": "C2/m", "defect": "C on a site of O next to C on a site of O", "symbol": "C_O–C_O", "level": "(+3/+2)", "lies_on": "site 1 of O's 3 kinds (3 Ga at a mean 1.91 Å in the crystal) and site 1 of O's 3 kinds (3 Ga at a mean 1.91 Å in the crystal)", "method": "Every value is calculated by DFT, and not measured, in our plane-wave PAW DFT code. Each is under its method's name: the screened hybrid HSE06; DD-r²SCAN, which is r²SCAN with a share of 1/ε∞ = 0.265 of unscreened exact exchange; the middle-range hybrid HISS; or plain r²SCAN, whose gap is too narrow. The cell has 170 sites, on r²SCAN's lattice, with one mean-value k-point and smooth cutoffs centred on 510 eV (HSE06 and HISS) and 540 eV (DD-r²SCAN and r²SCAN). Each charge's start came from a search of many sites, shapes and spins in r²SCAN and HSE06, on an earlier build. HSE06 relaxed those starts. To find two states that a downhill path joins, one charge's structure is then given the other charge and relaxed. Each method relaxed both states at those spins, and followed each along the line through the minima, with closed shells kept unpolarised. Lower electronic states were searched for at both minima's structures, and not at the other points. The points take a looser SCF tolerance than the default, which moved a test's energy by under 0.2 meV. Where the carrier leaves its orbital on the defect, the difference of the two curves is extended as a straight line. Levels have Kumagai and Oba's correction (Phys. Rev. B 89, 195205), and count from that method's own band edges. The ions beyond the cell are added, as a second vibration that a point charge displaces, to the relaxation energies, Huang–Rhys factors, light, barriers and cross-sections. Cross-sections follow Alkauskas, Yan and Van de Walle (Phys. Rev. B 90, 075202), on each method's anharmonic curves. All take HSE06's electron–phonon coupling with the bands within 26 meV of the edge, uncorrected for the cell's charge, and a point charge's Sommerfeld factor at HSE06's harmonic mean mass. That analysis is by our own code. There is no spin–orbit coupling, dispersion term, vibrational entropy or narrowing of the gap by vibrations.", "lab_check": {"result": "This kind missed most of the marks that were set before it was compared with measurements. Only its levels passed. The figures are HSE06's, mostly for Si, Ge and GaN, and no gate oxide or silicon nitride was checked.", "levels": "Passed in HSE06 and DD-r²SCAN, and missed in the other two. 55 of 57 were found, and missed by 0.13 eV on average (10% of the gap), and by up to 0.67. DD-r²SCAN's missed by 0.13, HISS's by 0.18 and r²SCAN's by 0.28. Differences within a host missed by 0.14 eV, which is 90% of their mean size, though those over 0.2 eV had the right sign in 93% of pairs. The only three in oxides (Ga₂O₃ and ZnO) were all about 0.4 eV too shallow (34 to 71% of their depth). HSE06's gaps of GaN and AlN are 8% too narrow, and the other hybrids' 5 to 16% too wide. Oxides' gaps may be further off.", "relaxation_energies": "Missed. 20 were too large by 0.17 eV on average (53% of the measured mean), as an offset and not a factor, and the other hybrids' were larger still. In GaN about 0.07 eV of that comes from how the measured ones are defined. Changes within a host were good to 28%, and those over 0.1 eV had the right sign in 96% of pairs. Ten phonon energies were 37% too low, largely as they leave out the ions beyond the cell.", "light": "Missed. All 16 energies were too low, by 0.45 eV on average (17%; DD-r²SCAN's missed by 12% and HISS's by 11%) and by up to 1.3 in ZnO, though changes over 0.2 eV within a host all had the right sign. Ten widths in GaN were within 11% on average, but their order was unreliable.", "cross_sections": "Missed badly. 30 of 44 got a value. The 16 that release under three times their relaxation energy were off by a median factor of 10, and by up to 10⁵. The other 14 were off by a median factor of about 6,000, and by up to 10¹⁰ or more, nearly all too low, as were all 7 at attractive centres.", "barriers": "Missed. The cross-sections' own had a value for only 11, which missed by 0.02 eV on average, or as much as their size. Of the 16 classical barriers on the curves, 8 were under 0.1 eV, and the rest were 0.12 to 2.3 eV. So a high barrier or a small cross-section here doesn't show that the real capture is slow."}, "known_error": "A random sample, of 69 levels of 25 defects, was repeated in HSE06 in a cell about twice as large, at one k-point. In gaps over 2 eV the levels moved by 0.3% of the gap on average, the relaxation energies by 1.5% of their mean and the barriers by 5% of theirs. In narrower gaps those were 1.3%, 7% and 27%, the last mostly in a few cases. Cross-sections typically moved under twofold, but at worst by over 10⁵ (in Ge). By the later, fuller set of those repeats, about one in nine distances between the minima, and one in seven Huang–Rhys factors, moved by 10% or more. Searching 26 crossings in all coordinates changed their barriers by about 20% of their mean, and lowered 5 by over 0.1 eV. In a small cell, VASP's HSE06 repeated 172 sums of the two relaxation energies to 0.3% of their mean in the wider gaps, and to 0.5% in the narrower. In one more it ended in another electronic state, and was 55% higher. A barrier that rests on an extended curve is rough. Searching 61 defects again, with three times the random moves, found a lower state at 7 of their 183 stable charges (4%).", "definitions": "Q is the mass-weighted distance along the straight line from the higher charge's minimum (x = 0) to the lower's (x = 1). A charge's relaxation energy is its energy at the other's structure above its own minimum. Its phonon energy is from the cell's curvature along Q about that minimum, and its Huang–Rhys factor counts the phonons in its relaxation. A barrier on the curves is the least classical energy at which the two states meet, with the carrier at its band's edge. Tunnelling or a crossing off the line can make a real activation energy far lower, and a repulsive centre's field adds to it. Marcus's is (released − λ)²/4λ, for the mean relaxation energy λ, where the two are within twofold. A capture is inverted if it releases more than the final charge's relaxation energy. Light's energies are vertical ones, between the level and that band's edge. They're given where they lie in the gap and both charges keep the carrier on the defect, and don't show that it glows. A width is at half height, for a Gaussian. It takes one vibration along the line for all those in the cell, and so is narrower than they would give wherever soft and stiff ones both take part. A cross-section is for direct capture by many phonons alone, into one final structure, and is the coefficient over √(3kT/m), with the density-of-states mass. It leaves out capture through excited or hydrogen-like states, other vibrations, Auger capture and light, so a real one can be far larger. The carrier is taken to be in its band, though many oxides trap holes by themselves. A host's atom between the sites, with an empty site beside it, has sometimes just swung aside by about 1 Å, with its bonds whole. A small v is a vacancy.", "notes_with_values_in_HSE06_unless_they_name_another_method": ["In this host HSE06 traps a hole with no defect, about 0.24 eV from its band's edge. So a defect binds one only by as much as its level is deeper than that.", "Some of these results are doubtful; see the notes after them."], "band_gap_eV": {"HSE06": 4.21, "DD-r²SCAN": 5.54, "HISS": 5.39, "r²SCAN": 3.02}, "level_above_valence_band_eV": {"HSE06": 0.0, "DD-r²SCAN": 0.6, "HISS": 0.38}, "distance_between_the_minima_u½Å": {"HSE06": 2.46, "DD-r²SCAN": 2.67, "HISS": 2.87}, "longest_move_of_an_atom_Å": {"HSE06": 0.25, "DD-r²SCAN": 0.25, "HISS": 0.23}, "part_of_each_relaxation_energy_from_ions_beyond_the_cell_eV": 0.3, "states": [{"charge": 3, "net_spin_μB": 1, "structure_in_HSE06": "One C lies between the sites, with 1 C at 1.24 Å, 2 Ga at 2.02 to 2.57 Å and 1 O at 2.53 Å. One C lies 0.41 Å from a 3-fold site of O, with 1 C at 1.24 Å and 3 Ga at 2.01 to 2.34 Å. A 3-fold site of O is empty, 1.57 Å from the C and 2.72 Å from the C. Those two atoms are 1.24 Å apart.", "relaxation_is_a_rough_one_from_an_extended_curve_in": "HSE06, DD-r²SCAN and HISS", "relaxation_energy_eV": {"HSE06": 1.13, "DD-r²SCAN": 1.19, "HISS": 1.31}, "phonon_energy_meV": {"HSE06": 36, "DD-r²SCAN": 34, "HISS": 33}, "Huang_Rhys_factor": {"HSE06": 27.0, "DD-r²SCAN": 29.0, "HISS": 34.0}}, {"charge": 2, "net_spin_μB": 0, "structure_in_HSE06": "One C lies between the sites, with 1 C at 1.24 Å, 2 Ga at 2.02 to 2.57 Å and 1 O at 2.52 Å. One C lies 0.40 Å from a 3-fold site of O, with 1 C at 1.24 Å and 3 Ga at 2.01 to 2.33 Å. A 3-fold site of O is empty, 1.58 Å from the C and 2.73 Å from the C. Those two atoms are 1.24 Å apart.", "relaxation_energy_eV": {"HSE06": 1.48, "DD-r²SCAN": 1.54, "HISS": 1.6}, "phonon_energy_meV": {"HSE06": 38, "DD-r²SCAN": 38, "HISS": 38}, "Huang_Rhys_factor": {"HSE06": 35.0, "DD-r²SCAN": 36.0, "HISS": 38.0}}], "electron_capture": {"reaction": "C_O–C_O(+3) + e⁻ → C_O–C_O(+2)", "centre": "attractive", "energy_released_eV": {"HSE06": 4.21, "DD-r²SCAN": 4.94, "HISS": 5.01}, "barrier_rests_on_an_extended_curve_in": "HSE06", "Marcus's_barrier_eV": {"HSE06": 1.62, "DD-r²SCAN": 2.35, "HISS": 2.18}, "emitted_light_eV": {"HSE06": 2.73, "DD-r²SCAN": 3.4, "HISS": 3.41}, "its_width_at_0_K_eV": {"HSE06": 0.69, "DD-r²SCAN": 0.65, "HISS": 0.64}, "doubts_on_the_cross_section": "The coupling along the line is very weak, as it is where symmetry forbids it, so other vibrations, or a band just past the edge, may carry the capture. An attractive centre often captures much faster through its hydrogen-like states.", "direct_multiphonon_cross_section_at_300_K_cm²": {"HSE06": "under 1e-24", "DD-r²SCAN": "under 1e-24", "HISS": "under 1e-24"}, "in_HSE06": {"coupling_eV_per_u½Å": 0.0012, "coupling_taken_at": "C_O–C_O(+3)", "Sommerfeld_factor_at_300_K": 23.0}}, "hole_capture": {"reaction": "C_O–C_O(+2) + h⁺ → C_O–C_O(+3)", "centre": "repulsive", "energy_released_eV": {"HSE06": 0.0, "DD-r²SCAN": 0.6, "HISS": 0.38}, "barrier_rests_on_an_extended_curve_in": "HSE06 and DD-r²SCAN", "barrier_on_the_curves_eV": {"DD-r²SCAN": 0.09}, "Marcus's_barrier_eV": {"HSE06": 0.33, "DD-r²SCAN": 0.11, "HISS": 0.2}, "absorbed_light_that_frees_the_carrier_eV": {"HSE06": 1.48, "DD-r²SCAN": 2.14, "HISS": 1.98}, "doubts_on_the_cross_section": "A point charge overstates the repulsion of so heavy or weakly screened a carrier.", "direct_multiphonon_cross_section_at_300_K_cm²": {"HSE06": "under 1e-24", "DD-r²SCAN": 2.9e-24, "HISS": "under 1e-24"}, "in_HSE06": {"coupling_eV_per_u½Å": 0.029, "coupling_taken_at": "C_O–C_O(+3)", "Sommerfeld_factor_at_300_K": 2.8e-09}}, "agreement_between_methods": {"the_level_lies": {"outside the gap": "HSE06", "in the gap's lower half": "DD-r²SCAN and HISS"}, "the_lower_barrier_on_the_curves_is": {"the hole's": "HSE06, DD-r²SCAN and HISS"}, "the_electron's_capture_is": {"inverted": "HSE06, DD-r²SCAN and HISS"}, "the_hole's_capture_is": {"not inverted": "HSE06, DD-r²SCAN and HISS"}, "range_of_λ_among_the_hybrids_as_percent_of_its_mean": 11}, "atoms_in_HSE06": {"orbital_that_takes_the_carrier": "By Löwdin's projections at x = 0.5 and one k-point, which can make like atoms differ, it has 39% on O2 (mostly p) and 38% on O1 (mostly p), and 94% on the half of the atoms that is furthest from the defect.", "bonds_and_near_distances_that_change_most_Å_from_+3_to_+2": ["O1–O2 2.30 → 2.80", "O2–Ga10 2.072 → 1.942", "O1–Ga9 2.066 → 1.937", "O2–Ga12 1.910 → 1.836", "Ga8–O2 1.909 → 1.835", "Ga7–O1 1.906 → 1.832", "Ga11–O1 1.903 → 1.832"], "columns": "atom | place at x = 0, in Å from the defect's middle | move to x = 1, in Å | moments at x = 0 and 1, in μB | Bader charges likewise", "nearest_atoms": ["C1 | 0.01 -0.01 -0.26 | 0.01 0.00 0.00 | 0.00 0.00 | -0.63 -0.63", "C2 | 1.02 -0.72 -0.39 | 0.01 0.00 -0.01 | 0.00 0.00 | -0.55 -0.55", "Ga1 | 1.90 -0.80 1.42 | 0.00 0.00 0.00 | 0.00 0.00 | 1.90 1.90", "Ga2 | -1.50 0.69 -1.39 | 0.00 -0.01 0.00 | 0.00 0.00 | 1.89 1.89", "Ga3 | -1.43 2.42 2.00 | -0.02 0.00 0.00 | 0.00 0.00 | 2.01 2.01", "Ga4 | -1.47 -1.00 2.05 | 0.00 0.00 -0.01 | 0.00 0.00 | 2.01 2.01", "Ga5 | 1.71 -2.38 -1.82 | 0.01 0.00 0.00 | 0.00 0.00 | 2.01 2.01", "Ga6 | 1.75 0.88 -1.94 | 0.02 -0.01 0.01 | 0.00 0.00 | 2.01 2.01", "Ga7 | -1.46 -5.31 -1.15 | -0.05 -0.04 0.02 | 0.01 0.00 | 1.98 1.98", "Ga8 | -2.96 -5.30 -4.41 | 0.05 -0.04 -0.02 | 0.01 0.00 | 1.98 1.98", "Ga9 | -4.50 -6.86 -1.76 | 0.08 0.00 0.03 | 0.00 0.00 | 2.05 2.05", "Ga10 | 0.09 -6.88 -3.82 | -0.09 0.00 -0.03 | 0.00 0.00 | 2.05 2.06", "O1 | -2.43 -6.86 -1.67 | -0.07 0.00 0.24 | 0.45 0.00 | -1.04 -1.33", "Ga11 | -1.46 -8.42 -1.19 | -0.05 0.04 0.02 | 0.01 0.00 | 1.98 1.98", "O2 | -1.98 -6.87 -3.92 | 0.07 0.00 -0.24 | 0.46 0.00 | -1.04 -1.33", "Ga12 | -2.94 -8.45 -4.40 | 0.05 0.05 -0.02 | 0.01 0.00 | 1.98 1.98"]}, "curves_in_HSE06": {"columns": "x | Q in u½Å | the cell's energy in eV above its own minimum, of C_O–C_O(+3) | of C_O–C_O(+2). Brackets mark a point that the curve leaves out, as one charge's electrons are changing their state there or before it, and a dash one that wasn't obtained.", "points": ["-1.33 | -3.27 | 2.649 | (7.303)", "-1.05 | -2.57 | 1.452 | (5.800)", "-0.74 | -1.82 | 0.643 | 4.036", "-0.41 | -1.02 | 0.180 | 2.516", "0.00 | 0.00 | 0.000 | 1.179", "0.25 | 0.62 | 0.053 | 0.642", "0.50 | 1.23 | 0.193 | 0.277", "0.75 | 1.85 | (0.374) | 0.068", "1.00 | 2.46 | (0.469) | 0.000", "1.36 | 3.34 | (0.599) | 0.131", "1.77 | 4.36 | (1.034) | 0.587", "2.20 | 5.42 | – | 1.387", "2.67 | 6.57 | – | 2.586"]}, "host_crystal": {"primitive_cell_Å": ["0.0000 3.0398 0.0000", "-1.3888 0.0000 5.6410", "6.1283 -1.5199 0.0022"], "supercell_matrix": [[-2, -2, -1], [-4, 1, 0], [1, -1, -2]], "nearest_image_Å": 12.6, "means_over_directions_in_r²SCAN": {"optical_permittivity": 3.78, "static_permittivity": 11.0, "mean_longitudinal_optical_phonon_meV": 80}, "masses_of_one_band_and_valley_in_HSE06": {"electron": {"density_of_states": 0.27, "harmonic_mean": 0.27}, "hole": {"density_of_states": 3.7, "harmonic_mean": 3.6}}}, "notes_on_the_results": {"notes_with_values_in_HSE06_unless_they_name_another_method": ["This C_O–C_O(+3) lies 1.13 eV above the lowest that was found at that charge, and so is metastable. The level between the two charges' lowest states is at 1.13 eV from the valence band's edge.", "In C_O–C_O(+3), C has left its site.", "C_O–C_O(+3) is never the lowest charge (a negative U), by at least 0.54 eV: +4 and +2 are equal at 1.67 eV from the valence band's edge.", "In C_O–C_O(+2), C has left its site.", "In HSE06 the charge correction of C_O–C_O(+3) is large or fits poorly, so the level is less sure.", "In HSE06 the level lies outside the gap, so one of the two charges would give up its carrier to a band.", "In r²SCAN a carrier spread over the cell on relaxing, so there are no values."]}, "run_times": ["HSE06 relaxation and search for lower electronic states in our DFT code, 4 runs (170 atoms): 26 to 41 s each on one H100.", "HSE06 in our DFT code: both charges' relaxations, the points of both curves, and the searches for lower electronic states (170 atoms): 218 s on one H100.", "HSE06 relaxation of the perfect supercell, and band edges in the primitive cell, in our DFT code (170 atoms): 19 s on one H200.", "HSE06 electron–phonon couplings with the band edges in our DFT code (170 atoms): 118 s on one H100.", "DD-r²SCAN in our DFT code: both charges' relaxations, the points of both curves, and the searches for lower electronic states (170 atoms): 313 s on one H100.", "DD-r²SCAN relaxation of the perfect supercell, and band edges in the primitive cell, in our DFT code (170 atoms): 17 s on one H200.", "HISS in our DFT code: both charges' relaxations, the points of both curves, and the searches for lower electronic states (170 atoms): 395 s on one H100.", "HISS relaxation of the perfect supercell, and band edges in the primitive cell, in our DFT code (170 atoms): 51 s on one H200.", "r²SCAN in our DFT code: both charges' relaxations, the points of both curves, and the searches for lower electronic states (170 atoms): 894 s on 32 vCPUs (Intel Xeon 6975P-C).", "r²SCAN relaxation of the perfect supercell, and band edges in the primitive cell, in our DFT code (170 atoms): 20 s on 32 vCPUs (AMD EPYC)."]}